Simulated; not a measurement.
{"formula": "TiSi", "space_group": "Pnma", "property": "relaxed structure and ground state", "method": {"name": "r²SCAN+rVV10", "program": "dft", "in_general": "The crystal is relaxed with density functional theory in a plane-wave PAW code, using r²SCAN+rVV10, with spin. That is r²SCAN, a meta-GGA functional, with the nonlocal rVV10 term for dispersion forces. DFT starts from a learned potential's guess (PET-MAD or PET-OMat) where that lies near the starting structure, and from the starting structure too where the guess goes far. A few collinear magnetic orders are tried wherever a moment survives, and the relaxation keeps the starting symmetry unless such an order lowers it. All this is at 0 K, for perfectly ordered crystals, without zero-point energy, spin–orbit coupling or a Hubbard U."}, "values": {"volume_Å3_per_atom": 14.66, "density_g_per_cm3": 4.3, "formation_energy_eV_per_atom": -0.817, "cohesive_energy_eV_per_atom": 5.68, "band_gap_eV": 0.0, "magnetic_order": "none"}, "structure": {"cell": {"a": 6.492, "b": 3.626, "c": 4.982}, "sites": [["Ti", "4c", 0.1758, 0.25, 0.1284], ["Si", "4c", 0.0441, 0.25, 0.6449]], "relaxed_in": "r²SCAN+rVV10", "starting_structure": "a calculated one from the Materials Project", "before_relaxation": {"space_group": "Pnma", "cell": {"a": 6.512, "b": 3.632, "c": 4.993}, "sites": [["Ti", "4c", 0.1757, 0.25, 0.1282], ["Si", "4c", 0.0439, 0.25, 0.6446]]}}, "notes_on_the_results": {"notes": ["Relaxed TiSi: space group Pnma, 8 atoms in the primitive cell, 14.66 Å³ per atom, 4.30 g/cm³", "Neighbours: Ti has 7 Si at 2.56 to 2.75 Å and 8 Ti (2 at 3.18, 4 at 3.23 and 2 at 3.46 Å). Si has 2 Si at 2.39 Å and 7 Ti at 2.56 to 2.75 Å.", "Formation energy: −0.817 eV per atom, from ω-Ti (space group P6/mmm, lower in r²SCAN+rVV10 than its usual form) and Si (space group Fd-3m).", "Cohesive energy: 5.68 eV per atom, from free atoms. The elements' own are Ti 4.92, Si 4.82. The calculated values leave out spin–orbit coupling, which lowers the cohesive energy of this crystal by 0.02 eV per atom, to 5.66. That estimate has only the changes in the elements' own cohesive energies.", "Magnetism: no moments. No lower state came from starting with parallel spins.", "Band gap (r²SCAN+rVV10): none, as the valence and conduction bands overlap, by at least 0.43 eV. The density of states at the Fermi level, averaged over about 0.1 eV, is 0.24 per eV per atom."]}, "run_times": {"this_calculation": ["r²SCAN+rVV10 single point, 5 runs (8 atoms): from 8 s (80 k-points, spin-polarised) to 16 s (700 k-points) on 4 vCPUs (Intel Xeon), summing to 59 s.", "r²SCAN+rVV10 relaxation, 2 runs (8 atoms): 5 s (320 k-points, 6 steps) and 7 s (700 k-points, 4 steps) on 16 vCPUs (AMD EPYC).", "r²SCAN+rVV10 single point with band energies, 2 runs (8 atoms, 360 k-points): 6 s (bands at 320 k-points) and 21 s (bands at 1,040 k-points) on 16 vCPUs.", "r²SCAN+rVV10 single point with band energies, 2 runs (8 atoms, 360 k-points): 12 s (bands at 20 k-points) and 14 s (bands at 40 k-points) on 4 vCPUs (Intel Xeon).", "Together these used 16 vCPU-minutes."]}}